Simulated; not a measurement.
{"formula": "CaAuIn", "space_group": "P-62m", "property": "relaxed structure and formation energy", "method": {"name": "r²SCAN", "program": "our DFT code", "known_error": "On alloys and other crystals with few anions or none in our tests, it missed measured formation enthalpies by 0.05 eV per atom and volumes by 1.5% on average. Its competing phases and elements may have used any of our builds. Put on one zero, their energies agreed within 0.13 meV per atom in nine of ten, but about one magnetic run in fifty ended in another state."}, "notes": ["A learned potential took the relaxation's first steps, and DFT finished it. No distortion of lower symmetry was looked for, except any that an order of spins or orbitals brings, so the crystal may be unstable against one.", "The values with spin–orbit coupling rest on a further run, with no atom moved. All the others leave it out. In our tests on six compounds, our DFT code and VASP differed by 0.01 eV per atom on average in the coupling's effect on the formation energy.", "The hull is built from a list of measured and predicted phases of these elements, in the same method. Most of those were relaxed by a learned potential and then loosely by DFT, which in a few left the potential's cell as it was.", "In our tests the cohesive energies of 22 transition metals missed by 0.4 eV per atom on average, and a compound carries its elements' errors in proportion.", "The states at the Fermi level are averaged over about 0.1 eV.", "A label such as Au1 counts that element's sites, in the structure's order.", "The formation energy is relative to fcc Ca, fcc Au and tetragonal In."], "values": {"formation_energy_eV_per_atom": -0.755, "energy_above_hull_meV_per_atom": 10, "cohesive_energy_eV_per_atom": 3.39, "band_gap_eV": 0.0, "states_at_fermi_level_per_eV_per_atom": 0.54, "unenhanced_sommerfeld_coefficient_mJ_per_K2_per_mol_of_atoms": 1.26, "density_g_per_cm3": 8.2, "volume_Å3_per_atom": 23.75, "magnetic_order": "none", "formation_energy_with_spin_orbit_eV_per_atom": -0.771, "band_gap_with_spin_orbit_eV": 0.0, "states_at_fermi_level_with_spin_orbit_per_eV_per_atom": 0.5, "dimensions_of_bonding": 3, "is_polar": false, "nearest_neighbours_Å": {"Au–In": 2.86, "Ca–Au": 3.12}, "neighbours": {"Ca": "5 Au (4 at 3.12 and 1 at 3.15 Å) and 6 In (2 at 3.32 and 4 at 3.44 Å)", "Au1": "6 In at 2.86 Å and 3 Ca at 3.15 Å", "Au2": "3 In at 2.93 Å and 6 Ca at 3.12 Å", "In": "4 Au (2 at 2.86 and 2 at 2.93 Å), 6 Ca (2 at 3.32 and 4 at 3.44 Å) and 2 In at 3.45 Å"}, "lowest_mixture_of_other_formulas": [{"formula": "CaAuIn2", "space_group": "Cmcm", "share_of_atoms": 0.533, "formation_energy_eV_per_atom": -0.638, "structure_is_from": "the Materials Project"}, {"formula": "Ca3Au3In", "space_group": "Pnma", "share_of_atoms": 0.467, "formation_energy_eV_per_atom": -0.821, "structure_is_from": "the Materials Project"}], "energy_above_that_mixture_meV_per_atom": -32}, "measured": ["Measured on CaInAu (Pnma): volume 23.72 Å³/atom (diffraction)."], "structure": {"cell": {"a": 7.756, "c": 4.102}, "sites": [["Ca", "3f", 0.4057, 0, 0], ["Au", "1a", 0, 0, 0], ["Au", "2d", "1/3", "2/3", 0.5], ["In", "3g", 0.743, 0, 0.5]], "relaxed_in": "r²SCAN", "before_relaxation": {"source": "a calculated one from the Open Quantum Materials Database", "space_group": "P-62m", "cell": {"a": 7.749, "c": 4.166}, "sites": [["Ca", "3f", 0.4071, 0, 0], ["Au", "1a", 0, 0, 0], ["Au", "2d", "1/3", "2/3", 0.5], ["In", "3g", 0.7426, 0, 0.5]]}}, "notes_on_the_results": {"notes": ["The crystal lies 10 meV per atom above another structure of this formula, a measured one (COD 1510059) in space group Pnma. That structure has a formation energy of −0.765 eV per atom and 24.0 Å³ per atom, and is listed with 12 atoms in its primitive cell. On its own mesh of k-points, that structure's gap is zero in r²SCAN.", "No lower state came from starting with parallel or opposed spins."]}, "run_times": {"relaxation_and_ground_state": ["The learned potential PET-MAD, first guess at the structure, which DFT may not use (9 atoms): 14 s on 4 vCPUs (AMD EPYC).", "Our DFT code, r²SCAN single point, 10 runs (9 atoms): from 11 s (225 k-points, light settings) to 34 s (225 k-points, spin-polarised, light settings) on 4 vCPUs (AMD EPYC), summing to 3.5 min.", "Our DFT code, r²SCAN single point, 4 runs (18 atoms, spin-polarised, light settings): from 14 s (5×5×5 k-mesh) to 33 s (180 k-points) on 16 vCPUs (AMD EPYC), summing to 98 s.", "Our DFT code, r²SCAN relaxation (9 atoms, 225 k-points, 8 steps): 47 s on 4 vCPUs (AMD EPYC).", "Our DFT code, r²SCAN relaxation (9 atoms, 637 k-points, 9 steps): 27 s on 16 vCPUs (AMD EPYC).", "Our DFT code, r²SCAN single point with band energies (9 atoms, 250 k-points, bands at 120 k-points): 15 s on 16 vCPUs (AMD EPYC).", "Our DFT code, r²SCAN single point with density of states (9 atoms, 112 k-points, 896-point k-mesh for the density of states): 22 s on 4 vCPUs (AMD EPYC).", "Our DFT code, r²SCAN+SOC single point with density of states (9 atoms, 112 k-points, 896-point k-mesh for the density of states): 33 s on 16 vCPUs (AMD EPYC).", "Together these used 65 vCPU-minutes."]}}